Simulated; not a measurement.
{"formula": "Ag2TaBr8", "space_group": "P2/m", "property": "orbital make-up of the electronic states", "method": {"name": "r²SCAN+rVV10, with Löwdin's projections of the states", "program": "our DFT code", "known_error": "In our tests on 61 crystals, our DFT code and VASP agreed within 0.05 eV on a centre and 1 point on a share nine times in ten, but another choice of orbitals often changes a share by 10 to 60% of itself, and typically moves a centre by 0.1 eV, or by 0.3 for an early metal's d and 0.7 for a metal's p."}, "notes": ["Our DFT code projects the states on free atoms' orbitals, made orthogonal by Löwdin's method, and our own script averages over energy, so counts and shares are approximate.", "A shell's centre is the mean energy of the middle 80% of its filled states, over all its element's atoms, and its marks are the means around their 10% and 90% points. Its count includes its share of the bonds, so a formally empty shell has one too.", "Energies are from the Fermi level, and states are counted down to −12 eV, or −17 for Ta 5d and Br 4p. A shell may have gaps between its marks, so its centre is a mean and needn't be a level. Weight in a distant band can pull a mark far out, and the centre too.", "Densities of states are of both spins, and are converged to about 5%, except beside narrow peaks and in dips. Those at the Fermi level are averaged over about 0.1 eV, so beside a steep edge they take in its tail.", "The rest of the states lies in shells that aren't named, such as most elements' outer s, or in no orbital, as between the atoms. Most metals' empty p shells aren't projected on, so their neighbours' counts and shares take in part of that weight.", "These states are calculated without spin–orbit coupling, which would split Br 4p and Ta 5d."], "caution": "The crystal's structure or ground state is in some doubt; see the notes after the results.", "values": {"filled_shells": {"Ag 4d": {"electrons_per_atom": 9.8, "centre_eV": -3.0, "lower_mark_eV": -4.2, "upper_mark_eV": -1.1}, "Ta 5d": {"electrons_per_atom": 3.4, "centre_eV": null, "lower_mark_eV": null, "upper_mark_eV": -2.0}, "Br 4p": {"electrons_per_atom": 5.3, "centre_eV": -2.56, "lower_mark_eV": -4.5, "upper_mark_eV": -0.8}}, "states_at_the_fermi_level_per_eV_per_atom": 0.14, "mean_states_per_eV_per_atom_in_ranges_from_the_fermi_level": {"−1.5 to 0 eV": 0.96, "−0.3 to 0 eV": 0.26, "0 to 0.3 eV": 0.15, "0 to 1.5 eV": 0.2}, "shares_at_the_fermi_level_percent": {"Br 4p": 66, "Ag 4d": 29, "Ta 5d": 2, "the rest": 3}, "states_at_the_fermi_level_per_eV_per_atom_of_its_element": {"Ag 4d": 0.22, "Ta 5d": 0.028, "Br 4p": 0.13}}, "structure": {"cell": {"a": 6.711, "b": 7.723, "c": 6.829, "beta": 115.76}, "sites": [["Ag", "2i", 0, 0.2877, 0], ["Ta", "1c", 0, 0, 0.5], ["Br", "2m", 0.2226, 0, 0.2713], ["Br", "2n", 0.2836, 0.5, 0.277], ["Br", "4o", 0.2525, 0.2291, 0.7356]], "relaxed_in": "r²SCAN+rVV10", "starting_structure": "a calculated one from the Alexandria database"}, "ground_state": {"method": "r²SCAN+rVV10", "program": "our DFT code", "energy_above_hull_meV_per_atom": 52, "magnetic_order": "none"}, "notes_on_the_results": {"notes": ["Part of Ta 5d lies far down, among the s bands, which pull its lower mark down to −10.5 eV, and can pull its centre too, which comes out at −4.10 eV, so neither is given as a value.", "Within 1.5 eV of the Fermi level the density of states, per eV and atom and averaged over about 0.1 eV, is highest (1.94) at −0.90 eV. It stays above half of that from −1.43 to −0.68 eV. Unaveraged, it is under 0.002, as in a gap or a very light band, from about +0.51 to +1.11 eV.", "The remaining notes are on the crystal's structure and ground state.", "The crystal's relaxation began in space group P-1 with 11 atoms in the primitive cell, and ended within 0.03 Å of the higher symmetry of space group P2/m.", "The ground state's Fermi level lies about 0.5 eV below a gap of about 0.6 eV, with 1 hole between them for every 11 atoms.", "By the formula's charges, there are holes on its Ag or its anions, which r²SCAN+rVV10 may spread too far. So the real crystal may have moments or a gap, as most other salts with such holes do in our calculations."]}, "run_times": {"this_property": ["Our DFT code, r²SCAN+rVV10 single point with density of states (11 atoms, 180 k-points, 1,089-point k-mesh for the density of states): 99 s on 16 vCPUs (Intel Xeon)."]}}